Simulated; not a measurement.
{"formula": "BaSeF6", "space_group": "R-3m", "property": "infrared spectrum", "method": {"name": "r²SCAN, from the harmonic vibrations at Γ and the Born charges", "program": "dft", "known_error": "In our tests of r²SCAN on 200 measured infrared and Raman lines of 41 crystals, half of the frequencies were within 1.6% and nine in ten within 7%, soft ones worst, but no intensity was compared with a measurement."}, "notes": ["By symmetry, the optical modes are 2A1g + 3Eg, seen in Raman spectra alone; 3A2u + 4Eu, seen in infrared spectra alone; and A1u + A2g, seen in neither.", "Only a few kinds of bond are examined in naming a mode's motion, so it may also stretch others.", "The lines are at their harmonic, transverse frequencies, and a negative one is imaginary. Stability away from Γ wasn't calculated. Intensities are areas, averaged over directions and for a mole of the formula as it's written. A relative one has the largest as 100, and is null where symmetry forbids the line. Brackets give the direction of the field that is absorbed. Only the main shares of the kinetic energy are given.", "The remaining notes are on the crystal's structure and ground state.", "The gap of a halide in r²SCAN is typically 25 to 35% too narrow, by our tests."], "caution": "Some of these results are doubtful; see the notes after them.", "structure": {"cell": {"a": 7.506, "c": 7.316}, "sites": [["Ba", "3a", 0, 0, 0], ["Se", "3b", 0, 0, 0.5], ["F", "18h", 0.1176, 0.8824, 0.6639]], "relaxed_in": "r²SCAN", "starting_structure": "a calculated one from the Alexandria database"}, "values": {"infrared_active_lines": 7, "strongest_line_cm-1": null, "as_calculated_for_the_unstable_structure": {"strongest_line_cm-1": 359, "its_intensity_km_per_mol": 1649, "total_intensity_km_per_mol": 3436, "highest_polar_longitudinal_frequency_cm-1": 530, "lines": [{"frequency_cm-1": -124, "symmetry": "Eu (⊥ c)", "relative_intensity": 19, "raman_active": false, "kinetic_energy": "F 93%", "motion": "bends SeF₆ groups"}, {"frequency_cm-1": -46, "symmetry": "A2g", "relative_intensity": null, "raman_active": false, "kinetic_energy": "F 100%", "motion": "turns SeF₆ groups"}, {"frequency_cm-1": 41, "symmetry": "A2u (∥ c)", "relative_intensity": 32, "raman_active": false, "kinetic_energy": "F 57%, Ba 39%"}, {"frequency_cm-1": 101, "symmetry": "Eu (⊥ c)", "relative_intensity": 10, "raman_active": false, "kinetic_energy": "Ba 55%, F 35%"}, {"frequency_cm-1": 132, "symmetry": "Eg", "relative_intensity": null, "raman_active": true, "kinetic_energy": "F 100%", "motion": "turns SeF₆ groups"}, {"frequency_cm-1": 169, "symmetry": "A2u (∥ c)", "relative_intensity": 1, "raman_active": false, "kinetic_energy": "F 81%, Ba 17%"}, {"frequency_cm-1": 200, "symmetry": "A1u", "relative_intensity": null, "raman_active": false, "kinetic_energy": "F 100%", "motion": "bends SeF₆ groups"}, {"frequency_cm-1": 208, "symmetry": "Eu (⊥ c)", "relative_intensity": 0, "raman_active": false, "kinetic_energy": "F 92%", "motion": "bends SeF₆ groups"}, {"frequency_cm-1": 240, "symmetry": "A1g", "relative_intensity": null, "raman_active": true, "kinetic_energy": "F 100%", "motion": "bends SeF₆ groups"}, {"frequency_cm-1": 242, "symmetry": "Eg", "relative_intensity": null, "raman_active": true, "kinetic_energy": "F 100%", "motion": "bends SeF₆ groups"}, {"frequency_cm-1": 334, "symmetry": "A2u (∥ c)", "relative_intensity": 46, "raman_active": false, "kinetic_energy": "Se 70%, F 27%", "motion": "stretches Se–F antisymmetrically"}, {"frequency_cm-1": 359, "symmetry": "Eu (⊥ c)", "relative_intensity": 100, "raman_active": false, "kinetic_energy": "Se 54%, F 46%", "motion": "stretches Se–F antisymmetrically"}, {"frequency_cm-1": 400, "symmetry": "Eg", "relative_intensity": null, "raman_active": true, "kinetic_energy": "F 100%", "motion": "stretches Se–F antisymmetrically"}, {"frequency_cm-1": 550, "symmetry": "A1g", "relative_intensity": null, "raman_active": true, "kinetic_energy": "F 100%", "motion": "stretches Se–F symmetrically"}]}}, "ground_state": {"method": "r²SCAN", "program": "dft", "energy_above_hull_meV_per_atom": 44, "magnetic_order": "none"}, "notes_on_the_results": {"notes": ["No line or strength counts as a value, since the structure is unstable.", "The Born charges, as means over directions and each element's atoms, are 2.90 for Ba, 4.74 for Se and −1.27 for F. A line's dipole needn't follow from the mean Born charges, since their principal values run from −2.67 to −0.44 for F.", "An imaginary frequency means that in r²SCAN the crystal would distort along that vibration. Moving the atoms along the vibration at 124i cm⁻¹ would lower the space group to Cm or C2, or further, depending on how its components are combined."]}, "run_times": {"this_property": ["r²SCAN DFPT Γ-point phonons, permittivity and Born charges with their ground state (8 atoms, 100 k-points, further k-points of its own for the field's response): 17 s on 16 vCPUs (Intel Xeon)."]}}